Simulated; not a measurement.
{"formula": "GdNi4B", "space_group": "P6/mmm", "property": "relaxed structure and formation energy", "method": {"name": "r²SCAN", "program": "dft", "known_error": "On alloys and other crystals with few anions or none in our tests, it missed measured formation enthalpies by 0.05 eV per atom and volumes by 1.5% on average. Its competing phases and elements may have used one too. Put on one zero, their energies agreed within 0.13 meV per atom in nine of ten, but about one magnetic run in fifty ended in another state."}, "notes": ["A learned potential took the relaxation's first steps, and DFT finished it. No distortion of lower symmetry was looked for, except any that an order of spins or orbitals brings, so the crystal may be unstable against one.", "The hull is built from a list of measured and predicted phases of these elements, in the same method. Most of those were relaxed by a learned potential and then loosely by DFT, which in a few left the potential's cell as it was.", "In our tests the cohesive energies of 22 transition metals missed by 0.4 eV per atom on average, and a compound carries its elements' errors in proportion.", "The states at the Fermi level are averaged over about 0.1 eV.", "A label such as Gd1 counts that element's sites, in the structure's order.", "r²SCAN can choose the wrong magnetic order in a metal."], "caution": "Some of these results are doubtful; see the notes after them.", "values": {"formation_energy_eV_per_atom": -0.437, "energy_above_hull_meV_per_atom": 0, "cohesive_energy_eV_per_atom": 5.24, "band_gap_eV": 0.0, "states_at_fermi_level_per_eV_per_atom": 0.36, "unenhanced_sommerfeld_coefficient_mJ_per_K2_per_mol_of_atoms": 0.86, "density_g_per_cm3": 9.09, "volume_Å3_per_atom": 12.26, "magnetic_order": "ferromagnetic", "kind_of_order_is_decided_in_this_method": true, "net_moment_μB_per_formula_unit": 7.04, "dimensions_of_bonding": 3, "is_polar": false, "nearest_neighbours_Å": {"Ni–B": 2.03, "Ni–Ni": 2.47, "Gd–Ni": 2.87}, "neighbours": {"Gd1": "18 Ni (6 at 2.87 and 12 at 3.20 Å) and 2 Gd at 3.44 Å", "Gd2": "12 Ni at 2.87 Å, 6 B at 2.87 Å and 2 Gd at 3.44 Å", "Ni1": "9 Ni (6 at 2.47 and 3 at 2.87 Å) and 3 Gd at 2.87 Å", "Ni2": "2 B at 2.03 Å (90° apart), 6 Ni (2 at 2.47 and 4 at 2.48 Å) and 4 Gd (2 at 2.87 and 2 at 3.20 Å) [1 more Ni at 2.86 Å]", "B": "6 Ni at 2.03 Å and 3 Gd at 2.87 Å [BNi₆Gd₃ tricapped trigonal prism]"}, "lowest_mixture_of_other_formulas": [{"formula": "Gd5Ni19B6", "space_group": "P6/mmm", "share_of_atoms": 0.625, "formation_energy_eV_per_atom": -0.436, "structure_is_by_analogy": true}, {"formula": "Gd3Ni13B2", "space_group": "P6/mmm", "share_of_atoms": 0.375, "formation_energy_eV_per_atom": -0.38, "structure_is_by_analogy": true}], "energy_above_that_mixture_meV_per_atom": -22}, "measured": ["The measured magnetic order of its Gd atoms is ferromagnetic, by magnetic and specific-heat measurements, at low temperature (Hong et al., Journal of Applied Physics, 1993).", "The measured Curie temperature of its Gd atoms is 35 K, from the specific heat (Hong et al., Journal of Applied Physics, 1993).", "A real order can be non-collinear, or repeat over a longer distance than any of the few arrangements that are calculated.", "Measured: saturation moment per atom 1.17 μB.", "Measured: saturation moment per atom 1.23 μB."], "structure": {"cell": {"a": 4.966, "c": 6.889}, "sites": [["Gd", "1a", 0, 0, 0], ["Gd", "1b", 0, 0, 0.5], ["Ni", "2c", "1/3", "2/3", 0], ["Ni", "6i", 0.5, 0, 0.2922], ["B", "2d", "1/3", "2/3", 0.5]], "relaxed_in": "r²SCAN", "before_relaxation": {"source": "a calculated one from the Materials Project", "space_group": "P6/mmm", "cell": {"a": 5.006, "c": 6.97}, "sites": [["Gd", "1a", 0, 0, 0], ["Gd", "1b", 0, 0, 0.5], ["Ni", "2c", "1/3", "2/3", 0], ["Ni", "6i", 0.5, 0, 0.2927], ["B", "2d", "1/3", "2/3", 0.5]]}}, "notes_on_the_results": {"notes": ["The formation energy is relative to ferromagnetic hcp Gd, ferromagnetic fcc Ni and α-rhombohedral B.", "Another structure of this formula, one built by analogy with a form of NdNi₄B, in space group Imma, lies 1 meV per atom above the crystal, which counts as a tie, and has nearly the same volume.", "The relaxed crystal is itself among the listed phases, one from the Materials Project, and the Materials Project or the COD lists a sample in its space group."]}, "run_times": {"relaxation_and_ground_state": ["r²SCAN single point, 3 runs (12 atoms, spin-polarised): from 17 s to 24 s (both of those: 384 k-points, light settings) on 4 vCPUs (AMD EPYC), summing to 60 s.", "r²SCAN single point, 9 runs (spin-polarised): from 12 s (12 atoms, 800 k-points) to 97 s (48 atoms, 96 k-points, light settings) on 16 vCPUs (AMD EPYC), summing to 6.3 min.", "r²SCAN relaxation, 2 runs (spin-polarised): 18 s (12 atoms, 384 k-points, 6 steps) and 58 s (24 atoms, 400 k-points, 4 steps) on 16 vCPUs (AMD EPYC).", "r²SCAN single point with band energies (12 atoms, 800 k-points, bands at 146 k-points, spin-polarised): 28 s on 16 vCPUs (AMD EPYC).", "Together these used 2.2 vCPU-hours."]}}